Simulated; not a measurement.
{"formula": "CdZnTe2", "space_group": "P-4m2", "property": "point defect", "of": {"defect": "Li on Zn's site"}, "method": {"name": "DD-RSH-CAM supercell at one k-point, with the atoms held where r²SCAN+rVV10 left them after a search in PBEsol, and corrected for its size", "program": "VASP 6.6.1, with our DFT code for the band gap and the permittivities, and pydefect 0.10.1 for the correction", "known_error": "Four deep acceptors' levels were 0.4 to 1.2 eV deeper than measured."}, "notes": ["Charges from +1 to −1 were calculated, in a supercell of 48 atoms whose images lie 11.8 Å apart. There, at one mean-value k-point, away from Γ, VASP relaxed six defect structures with PBEsol, and then, with r²SCAN+rVV10, the best at each charge that the defect held. A relaxation stops, often at its first step in the second functional, once it is predicted to gain under 4 meV more in the first or 8 meV in the second, and that gain is counted. One that runs out of steps may have up to 50 meV left. The size correction (after Kumagai and Oba) uses a static permittivity of 10.4 to 10.6 by axis.", "The remaining notes are on the crystal's structure and ground state.", "The gap in r²SCAN+rVV10 is typically 20 to 30% too narrow, by our tests.", "With spin–orbit coupling a gap in r²SCAN+rVV10 is usually too narrow, so it needn't be nearer the real one than the gap without."], "caution": "Some of these results are doubtful; see the notes after them.", "structure": {"cell": {"a": 4.436, "c": 6.346}, "sites": [["Cd", "1a", 0, 0, 0], ["Zn", "1c", 0.5, 0.5, 0.5], ["Te", "2g", 0, 0.5, 0.2705]], "relaxed_in": "r²SCAN+rVV10", "starting_structure": "an ordered model of a disordered alloy, made by putting other elements into a structure from the Materials Project or the Crystallography Open Database and relaxing it with the learned potential PET-OMat"}, "values": {"stable_charges": null, "transition_levels": null}, "ground_state": {"method": "r²SCAN+rVV10", "program": "our DFT code", "energy_above_hull_meV_per_atom": 12, "magnetic_order": "none"}, "notes_on_the_results": {"notes": ["VASP then ran DD-RSH-CAM on three of the defect's structures and on the perfect cell, with the atoms held. Those are the states that were stable in r²SCAN or might become so, and the hybrid hasn't tested any other charge. The valence-band top is the perfect cell's highest level, moved by r²SCAN's step from its k-point to the true top, and the gap of 2.2 eV is DD-RSH-CAM's by our DFT code. These values leave out spin–orbit coupling, which narrows the ground state's gap by 0.27 eV. DD-RSH-CAM's share of exact exchange falls from 100% at short range to 13% at long range, which is the inverse of the crystal's electronic permittivity, and is half way between at 0.4 Å.", "Its levels in DD-RSH-CAM aren't settled, since at a charge of 0 a carrier has a wide orbital, which in so small a cell gains up to 0.2 eV too much by exchange with itself.", "Counting from the valence-band top, the study from r²SCAN+rVV10's energies, in HSE06's gap of 1.8 eV, has (0/−1) shallow, about 0.063 eV from the valence-band top by a hydrogen-like model.", "These further numbers aren't settled. By DD-RSH-CAM's own states, at +1, 0 and −1, (0/−1) lies 0.11 eV above the valence-band top. The energy of so spread a hole depends on the cell. At its one k-point, the perfect crystal's highest filled level lies 0.36 eV below the valence-band top, and the hole gains up to 0.21 eV by exchange with itself.", "The remaining notes are on the crystal's structure and ground state.", "Another structure of this formula, one from the Materials Project in space group I-42d, lies 8 meV per atom below the crystal."]}, "run_times": {"this_property": ["Our DFT code, r²SCAN DFPT permittivity and Born charges with their ground state (4 atoms, 245 k-points, 700-point k-mesh for the density and further k-points of its own for the field's response): 1.7 min on 4 vCPUs (Intel Xeon Platinum 8375C).", "Our DFT code, RPA@r²SCAN dielectric matrix at one q-point with its ground state (4 atoms, 4 k-points, 1,121 empty bands, 150 eV screening cutoff): 6 s on 16 vCPUs (AMD EPYC).", "Our DFT code, DD-RSH-CAM single point (4 atoms, 108 k-points): 13 s on 16 vCPUs (AMD EPYC).", "Our DFT code, DD-RSH-CAM's screened stand-in single point with band energies (4 atoms, 108 k-points, bands at 2 k-points): 21 s on 16 vCPUs (AMD EPYC).", "Our DFT code, r²SCAN single point, 2 runs (4 atoms): 5 s (72 k-points) and 7 s (294 k-points) on 4 vCPUs (AMD EPYC).", "Our DFT code, r²SCAN single point with band energies, 3 runs (4 atoms): from 4 s (72 k-points, bands at 13 k-points) to 10 s (72 k-points, bands at 66 k-points) on 4 vCPUs (AMD EPYC), summing to 18 s.", "Our DFT code, HSE06 single point with band energies (4 atoms, 108 k-points, bands at 2 k-points): 22 s on 16 vCPUs (Intel Xeon).", "Our DFT code, r²SCAN DFPT Γ-point phonons, permittivity and Born charges with their ground state (4 atoms, 245 k-points, 700-point k-mesh for the density and further k-points of its own for the field's response): 1.8 min on 4 vCPUs (Intel Xeon Platinum 8375C).", "pydefect, finite-size charge corrections, 9 runs: 1 to 2 s each on 4 vCPUs, summing to 16 s.", "Its runs, timed or not, include those on the perfect crystal, and the semilocal search for the defect's structures."]}}